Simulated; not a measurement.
{"formula": "Hf2Ru5GaB2", "space_group": "P4/mbm", "property": "plasma frequency and Fermi velocity", "method": {"name": "r²SCAN", "program": "The DFT code and BoltzTraP2 26.3.1", "known_error": "In our tests on 28 metals, its plasma frequencies missed the measured ones by 13% in the median and were mostly too high, most of all in the magnets Fe and FeSn, at 1.7 and 2.6 times the measured."}, "notes": ["BoltzTraP2 interpolated the bands from 220 irreducible k-points. The sums over the Fermi surface are at 300 K, without spin–orbit coupling. The plasma frequency is Drude's, unscreened. All electrons are taken to have one mean free path λ, which isn't calculated. Correlations that make electrons heavier are left out."], "structure": {"cell": {"a": 9.287, "c": 3.057}, "sites": [["Hf", "4g", 0.1754, 0.6754, 0], ["Ru", "2c", 0, 0.5, 0.5], ["Ru", "8j", 0.0707, 0.215, 0.5], ["Ga", "2a", 0, 0, 0], ["B", "4g", 0.3753, 0.8753, 0]], "relaxed_in": "r²SCAN", "starting_structure": "a calculated one from the Alexandria database"}, "values": {"plasma_frequency_eV": 3.57, "rms_fermi_velocity_1e5_m_per_s": 3.3, "resistivity_times_mean_free_path_1e-16_ohm_m2": 14.7, "lowest_plasma_frequency_eV": 2.73, "highest_plasma_frequency_eV": 4.82, "resistivity_times_mean_free_path_along_best_axis_1e-16_ohm_m2": 9.11, "resistivity_times_mean_free_path_along_worst_axis_1e-16_ohm_m2": 21.3}, "ground_state": {"method": "r²SCAN", "program": "dft", "energy_above_hull_meV_per_atom": 0, "magnetic_order": "none"}, "notes_on_the_results": {"notes": ["The plasma frequency is 2.73 eV in the ab plane and 4.82 along c, with a root mean square of 3.57. On their own k-mesh, these sums have 0.59 states per eV and atom at the Fermi level.", "The resistivity times λ is 21.3 × 10⁻¹⁶ Ω m² in the ab plane and 9.11 along c, with a harmonic mean of 14.7."]}, "run_times": {"this_property": ["r²SCAN single point with band energies, 5 runs (20 atoms, 162 k-points): from 8 s (bands at 45 k-points) to 57 s (bands at 320 k-points) on 16 vCPUs (AMD EPYC), summing to 2.6 min.", "BoltzTraP2, band interpolation and Boltzmann transport, 3 runs (20 atoms): from 5 s (12 bands, 45 irreducible k-points) to 7 s (13 bands, 220 irreducible k-points) on 4 vCPUs (AMD EPYC), summing to 18 s.", "Together these used 44 vCPU-minutes."]}}